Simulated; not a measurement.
{"formula": "CaGa2S4", "space_group": "P2_1/c", "property": "orbital make-up of the electronic states", "method": {"name": "r²SCAN, with Löwdin's projections of the states", "program": "our DFT code", "known_error": "In our tests on 61 crystals, our DFT code and VASP agreed within 0.05 eV on a centre and 1 point on a share nine times in ten, but another choice of orbitals often changes a share by 10 to 60% of itself, and typically moves a centre by 0.1 eV, or by 0.3 for an early metal's d and 0.7 for a metal's p."}, "notes": ["Our DFT code projects the states on free atoms' orbitals, made orthogonal by Löwdin's method, and our own script averages over energy, so counts and shares are approximate.", "A shell's centre is the mean energy of the middle 80% of its filled states, over all its element's atoms, and its marks are the means around their 10% and 90% points. Its count includes its share of the bonds, so a formally empty shell has one too.", "Energies are from the valence-band top, and states are counted down to −17 eV. A shell may have gaps between its marks, so its centre is a mean and needn't be a level. Weight in a distant band can pull a mark far out, and the centre too.", "The shares of the highest filled and the lowest empty state are means over any states that are degenerate with them. Those within 0.3 eV can differ, since a flatter band nearby can outweigh that state.", "The rest of the states lies in shells that aren't named, such as most elements' outer s, or in no orbital, as between the atoms. Most metals' empty p shells aren't projected on, so their neighbours' counts and shares take in part of that weight.", "The empty d shell of Ca is projected on for the shares, and not for the counts.", "The d shell of Ca is wide enough to take in part of the neighbours' states, so its weight in the filled states can be too high.", "The remaining notes are on the crystal's structure and ground state.", "The gap in r²SCAN is typically 20 to 30% too narrow, by our tests."], "values": {"filled_shells": {"Ga 4s": {"electrons_per_atom": 0.9, "centre_eV": -7.39, "lower_mark_eV": -13.2, "upper_mark_eV": -4.2}, "Ga 4p": {"electrons_per_atom": 1.7, "centre_eV": null, "lower_mark_eV": null, "upper_mark_eV": -1.7}, "S 3p": {"electrons_per_atom": 4.8, "centre_eV": -2.14, "lower_mark_eV": -4.9, "upper_mark_eV": -0.7}}, "shares_within_0.3_eV_of_the_valence_band_top_percent": {"S 3p": 94, "Ga 4p": 2, "Ca 3d": 1, "the rest": 2}, "shares_within_0.3_eV_of_the_conduction_band_bottom_percent": {"Ga 4s": 34, "Ca 3d": 25, "S 3p": 21, "Ga 4p": 6, "the rest": 14}, "shares_of_the_highest_filled_state_percent": {"S 3p": 96, "Ca 3d": 1, "Ga 4p": 1, "the rest": 2}, "shares_of_the_lowest_empty_state_percent": {"Ga 4s": 35, "Ca 3d": 26, "S 3p": 20, "Ga 4p": 5, "the rest": 14}}, "structure": {"cell": {"a": 7.262, "b": 27.129, "c": 6.862, "beta": 109.4}, "sites": [["Ca", "4e", 0.0464, 0.1931, 0.0995], ["Ca", "4e", 0.3268, 0.5708, 0.9432], ["Ga", "4e", 0.0167, 0.0645, 0.2328], ["Ga", "4e", 0.2687, 0.0519, 0.9454], ["Ga", "4e", 0.291, 0.1502, 0.631], ["Ga", "4e", 0.4488, 0.7347, 0.0814], ["S", "4e", 0.0106, 0.5973, 0.5857], ["S", "4e", 0.0195, 0.6302, 0.0723], ["S", "4e", 0.215, 0.5144, 0.2362], ["S", "4e", 0.2421, 0.7469, 0.7544], ["S", "4e", 0.2636, 0.2207, 0.8076], ["S", "4e", 0.3141, 0.0292, 0.282], ["S", "4e", 0.4297, 0.1576, 0.3733], ["S", "4e", 0.489, 0.0982, 0.8609]], "relaxed_in": "r²SCAN", "starting_structure": "a measured one from the Crystallography Open Database"}, "ground_state": {"method": "r²SCAN", "program": "our DFT code", "energy_above_hull_meV_per_atom": 0, "magnetic_order": "none"}, "notes_on_the_results": {"notes": ["Part of Ga 4p lies far down, among the s bands, which pull its lower mark down to −12.5 eV, and can pull its centre too, which comes out at −6.03 eV, so neither is given as a value."]}, "run_times": {"this_property": ["Our DFT code, r²SCAN single point with density of states, 2 runs (56 atoms, 48 k-points, 216-point k-mesh for the density of states): 8.5 to 9.4 min each on 16 vCPUs (AMD EPYC).", "Of these, the runs added for the analysis of the shells (methods run: r²SCAN) used 2.5 vCPU-hours.", "Of these, the runs added for the analysis of the band edges (methods run: r²SCAN) used 2.3 vCPU-hours.", "A calculation may also rest on runs that weren't added for it."]}}